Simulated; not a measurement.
{"formula": "LaPtCrO6", "space_group": "P-31c", "property": "effective masses", "method": {"name": "r²SCAN without spin–orbit coupling or phonons, as the bare bands' conductivity masses, averaged over each edge's carriers at 300 K", "program": "The DFT code and BoltzTraP2 26.3.1", "known_error": "We have no test on magnets or on bands as narrow as its electrons' and holes', whose masses depend strongly on the functional, and whose real carriers often hop as small polarons."}, "notes": ["A carrier's mass is the harmonic mean over directions.", "The distance to the next band is the least at one k-point, among the states within 0.1 eV of the edge.", "The moments are held in their order, which a real crystal may have lost at 300 K. Another order, even of nearly the same energy, can halve or double a heavy mass.", "Coordinates of k are in the reciprocal axes of the conventional cell.", "The remaining notes are on the crystal's structure and ground state.", "The ground state's two gaps alone don't show whether spin–orbit coupling has inverted the bands.", "With spin–orbit coupling a gap in r²SCAN is usually too narrow, unless the bands are inverted, so it needn't be nearer the real one than the gap without.", "r²SCAN can choose the wrong magnetic order, or give one to a crystal that really has none."], "caution": "Some of these results are doubtful; see the notes after them.", "structure": {"cell": {"a": 5.136, "c": 10.213}, "sites": [["La", "2b", 0, 0, 0], ["Pt", "2c", "1/3", "2/3", 0.25], ["Cr", "2d", "2/3", "1/3", 0.25], ["O", "12i", 0.0152, 0.3847, 0.6461]], "relaxed_in": "r²SCAN", "starting_structure": "a calculated one from the Open Quantum Materials Database"}, "values": {"electron_mass_mₑ": 3.4, "electron_masses_by_direction_mₑ": {"in the ab plane": 2.4, "along c": 40}, "electron_density_of_states_mass_mₑ": 5.8, "effective_density_of_conduction_states_at_300_K_per_cm3": 3.5e+20, "conduction_bottom_at": "Γ", "distance_to_the_next_conduction_band_of_its_spin_eV": 0.0, "hole_mass_mₑ": 5.1, "hole_masses_by_direction_mₑ": {"in the ab plane": 3.7, "along c": 22}, "hole_density_of_states_mass_mₑ": 7.2, "effective_density_of_valence_states_at_300_K_per_cm3": 4.9e+20, "valence_top_at": "near k = (0.67, −0.33, 0.29)", "distance_to_the_next_valence_band_of_its_spin_eV": 0.08}, "ground_state": {"method": "r²SCAN", "program": "dft", "energy_above_hull_meV_per_atom": 104, "magnetic_order": "antiferromagnetic", "kind_of_order_is_decided_in_this_method": false}, "notes_on_the_results": {"notes": ["Spin–orbit coupling, which is left out, takes much of r²SCAN's gap, so the real masses may be far from these, and even several times lighter.", "Two bands of one spin meet at the conduction bottom.", "The gap of these bands, 0.35 eV, is well under HSE06's, 1.01, but HSE06 can overstate the gaps of such compounds, so either may be the nearer.", "The real crystal may be a metal, without these band edges.", "The remaining notes are on the crystal's structure and ground state.", "The magnetic order is undecided, since the lowest states are too close to rank with confidence.", "The gap depends on the order: in r²SCAN and on the same k-points, another state, with a net moment of 1.0 μB per formula unit, has a gap that is 0.22 eV narrower.", "Without a U, the gap in r²SCAN of a compound with moments on an open d shell can be several times too narrow."]}, "run_times": {"this_property": ["r²SCAN single point with band energies, 6 runs (18 atoms, 256 k-points, spin-polarised): from 24 s (bands at 35 k-points) to 81 s (bands at 320 k-points) on 16 vCPUs (AMD EPYC), summing to 5.2 min.", "BoltzTraP2, band interpolation and Boltzmann transport (18 atoms, 12 bands, 182 irreducible k-points): 7 s on 4 vCPUs (Intel Xeon).", "Together these used 84 vCPU-minutes."]}}